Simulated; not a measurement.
{"material": "amorphous Ca₀.₈Al₀.₂O₁.₁ on SiGe", "family": "amorphous insulators on silicon, germanium and other cubic channels", "design": {"channel": "SiGe", "host": "Ca", "guest": "Al", "share": 0.2, "nitrogen": 0}, "what": "one periodic stack of amorphous Ca₀.₈Al₀.₂O₁.₁ and SiGe(001), with two interfaces", "formula": "Al12Ca48Ge44O82Si44", "method": "A stack is periodic, with two abrupt interfaces on SiGe(001), and has no native oxide, interlayer, hydrogen or fixed charge. The insulator has just enough extra anions to take the electrons of the faces' cut bonds. The channel is an unstrained, ordered cell of eight atoms, and not a random alloy. The insulator was melted and quenched between the faces by the learned potential PET-MAD, with every mass set to 25 u, under restraints that keep the channel whole, its back bonds free of anions, the anions apart and the film unpolarised. Then r²SCAN relaxed it for up to about eight steps at one k-point, with the channel's inner planes held, and lined up the two sides by the potentials at their atoms. The insulator's edges are medians over 6 cells of the glass alone, which PET-MAD quenched and r²SCAN relaxed. They are from PBE0 with 1/ε∞ of exact exchange, in one snapshot of PET-MAD's zero-point and 300 K vibrations. The channel's edges are HSE06's at r²SCAN's lattice, with the valence edge raised as spin–orbit coupling raises r²SCAN's. The code is our DFT code, but for the channel's lattice and spin–orbit shift and the glass's ε∞, which are VASP's.", "check_against_measurements": {"summary": "This method failed its check, against internal photoemission from one group on 12 channels and photoemission from seven groups on silicon. Between channels, a change in the insulator's conduction edge over the channel's valence edge was 0.68 eV off (root mean square), where 0.5 was allowed and predicting no change gives 0.70. A change of insulator was 0.69 eV off for electrons, against 0.64, and 0.87 for holes, against 0.92. Without silica, both were about twice as far off as predicting no change. Against internal photoemission, the conduction edges of insulators other than silica lay 0.5 eV too low on silicon, on average, and 0.5 eV too high on germanium. Barriers for holes were 0.7 eV too high on average, and Al₂O₃'s and HfO₂'s on silicon 0.9 to 2.3 eV too high. Nine of the alloy channels weren't compared, SiGe among them. The channel's gap, which the barrier for electrons subtracts, is unchecked, as are the density, the permittivity and the bonds.", "properties": {}}, "caveats": ["The potential feels no long-range field, and it sets where the ions near the interface end up, and so the interface's dipole. Melting eight pairs again in r²SCAN moved their mean barriers by up to 0.7 eV, and the standard errors leave that out.", "A stack has a gap if r²SCAN gives it over 0.3 eV at its one k-point. The others are averaged in, and the mean is unsound if they are the majority.", "By our own rule, a cell is partly crystallised if its cations' strongest Bragg peak is over half a perfect crystal's. Glassy ones have 0.15 to 0.4 of it, and some lie between.", "The hybrid's gaps of these glasses can miss those of real films by about 2 eV either way. Silica's is 9.9 eV against a measured 8.9 (Afanas'ev and Stesmans, 2000)."], "this_stack": {"electron_barrier_ev": 1.947, "hole_barrier_ev": 2.648, "r2scan_gap_at_one_k_point_ev": 0.777}, "mean_of_all_stacks": {"electron_barrier_ev": 1.905, "hole_barrier_ev": 2.688, "percent_with_a_gap": 100.0}, "partly_crystallised": false, "strongest_bragg_peak_of_the_cations": 0.131, "mean_atom_of_the_channel_faces": {"bonds_to_insulator_anions": 2.062, "bonds_to_insulator_cations": 0.0, "bonds_along_the_face": 0.0, "share_with_under_four_bonds": 0.0}, "largest_force_left_ev_angstrom": 0.181, "quench_ps": 14.1, "structure_from_learned_potential": {"lattice_angstrom": [[11.106, 0.0, 0.0], [0.0, 11.106, 0.0], [0.0, 0.0, 34.459]], "sites_fractional": [["Si", 0.0113, 0.9639, 0.4059], ["Ge", 0.2725, 0.2772, 0.402], ["Si", 0.0153, 0.5273, 0.4027], ["Ge", 0.2535, 0.7192, 0.4019], ["Si", 0.4874, 0.0136, 0.4014], ["Ge", 0.7215, 0.1988, 0.4047], ["Si", 0.4974, 0.4491, 0.4328], ["Ge", 0.7612, 0.7839, 0.4043], ["Si", 0.1186, 0.3821, 0.364], ["Ge", 0.3802, 0.1377, 0.359], ["Si", 0.1319, 0.8611, 0.3616], ["Ge", 0.4044, 0.6006, 0.3653], ["Si", 0.6098, 0.3766, 0.372], ["Ge", 0.8896, 0.1111, 0.3667], ["Si", 0.6128, 0.8814, 0.3622], ["Ge", 0.8746, 0.6319, 0.3639], ["Si", 0.0024, 0.2479, 0.3246], ["Ge", 0.2471, 0.0021, 0.3228], ["Si", 0.002, 0.7486, 0.3216], ["Ge", 0.2506, 0.5042, 0.3235], ["Si", 0.51, 0.2588, 0.3224], ["Ge", 0.7488, 0.0015, 0.323], ["Si", 0.5006, 0.7464, 0.3228], ["Ge", 0.7405, 0.4974, 0.3267], ["Si", 0.1223, 0.125, 0.282], ["Ge", 0.3778, 0.375, 0.282], ["Si", 0.1223, 0.625, 0.282], ["Ge", 0.3778, 0.875, 0.282], ["Si", 0.6223, 0.125, 0.282], ["Ge", 0.8778, 0.375, 0.282], ["Si", 0.6223, 0.625, 0.282], ["Ge", 0.8778, 0.875, 0.282], ["Si", 0.0027, 0.0, 0.2417], ["Ge", 0.2472, 0.25, 0.2417], ["Si", 0.0027, 0.5, 0.2417], ["Ge", 0.2472, 0.75, 0.2417], ["Si", 0.5027, 0.0, 0.2417], ["Ge", 0.7472, 0.25, 0.2417], ["Si", 0.5027, 0.5, 0.2417], ["Ge", 0.7472, 0.75, 0.2417], ["Si", 0.1223, 0.375, 0.2014], ["Ge", 0.3778, 0.125, 0.2014], ["Si", 0.1223, 0.875, 0.2014], ["Ge", 0.3778, 0.625, 0.2014], ["Si", 0.6223, 0.375, 0.2014], ["Ge", 0.8778, 0.125, 0.2014], ["Si", 0.6223, 0.875, 0.2014], ["Ge", 0.8778, 0.625, 0.2014], ["Si", 0.0027, 0.25, 0.1611], ["Ge", 0.2472, 0.0, 0.1611], ["Si", 0.0027, 0.75, 0.1611], ["Ge", 0.2472, 0.5, 0.1611], ["Si", 0.5027, 0.25, 0.1611], ["Ge", 0.7472, 0.0, 0.1611], ["Si", 0.5027, 0.75, 0.1611], ["Ge", 0.7472, 0.5, 0.1611], ["Si", 0.1223, 0.125, 0.1209], ["Ge", 0.3778, 0.375, 0.1209], ["Si", 0.1223, 0.625, 0.1209], ["Ge", 0.3778, 0.875, 0.1209], ["Si", 0.6223, 0.125, 0.1209], ["Ge", 0.8778, 0.375, 0.1209], ["Si", 0.6223, 0.625, 0.1209], ["Ge", 0.8778, 0.875, 0.1209], ["Si", 0.0024, 0.0019, 0.0813], ["Ge", 0.2513, 0.2461, 0.0815], ["Si", 0.0018, 0.5014, 0.0799], ["Ge", 0.2479, 0.7495, 0.0787], ["Si", 0.5062, 0.9987, 0.0799], ["Ge", 0.7475, 0.2499, 0.0786], ["Si", 0.4992, 0.504, 0.0803], ["Ge", 0.7551, 0.7424, 0.0808], ["Si", 0.1193, 0.3672, 0.043], ["Ge", 0.3888, 0.1312, 0.0403], ["Si", 0.12, 0.8799, 0.0405], ["Ge", 0.3792, 0.6262, 0.0366], ["Si", 0.6201, 0.383, 0.0402], ["Ge", 0.885, 0.1245, 0.0387], ["Si", 0.6276, 0.8656, 0.0423], ["Ge", 0.8879, 0.6276, 0.0367], ["Si", 0.028, 0.2326, 0.9988], ["Ge", 0.2379, 0.0232, 0.0033], ["Si", 0.9951, 0.7736, 0.9965], ["Ge", 0.2544, 0.472, 0.001], ["Si", 0.4861, 0.2787, 0.9991], ["Ge", 0.7742, 0.9692, 0.003], ["Si", 0.531, 0.7332, 0.9988], ["Ge", 0.7356, 0.5176, 0.9984], ["Al", 0.6704, 0.3037, 0.7992], ["O", 0.2903, 0.9606, 0.5981], ["O", 0.0614, 0.4582, 0.5928], ["O", 0.5724, 0.4804, 0.8899], ["O", 0.1232, 0.6198, 0.417], ["Ca", 0.2689, 0.0009, 0.8518], ["O", 0.0782, 0.7542, 0.6674], ["O", 0.262, 0.0522, 0.508], ["O", 0.7025, 0.9569, 0.817], ["O", 0.7569, 0.2627, 0.6088], ["Ca", 0.2006, 0.3879, 0.7417], ["Ca", 0.2812, 0.538, 0.4795], ["Ca", 0.324, 0.8479, 0.7592], ["O", 0.113, 0.2194, 0.5674], ["O", 0.1668, 0.5589, 0.7114], ["O", 0.2807, 0.7504, 0.4527], ["O", 0.2838, 0.3715, 0.6193], ["O", 0.7916, 0.4499, 0.9565], ["Ca", 0.9001, 0.8095, 0.6393], ["O", 0.6318, 0.4726, 0.5824], ["Ca", 0.0279, 0.9611, 0.7825], ["O", 0.8833, 0.7168, 0.5824], ["O", 0.1536, 0.3899, 0.8052], ["O", 0.8063, 0.3349, 0.8234], ["Ca", 0.7239, 0.6265, 0.5495], ["O", 0.5758, 0.959, 0.5877], ["O", 0.7772, 0.3493, 0.7032], ["Ca", 0.5849, 0.7076, 0.9046], ["O", 0.1076, 0.9774, 0.4424], ["O", 0.5501, 0.7544, 0.5368], ["Al", 0.6177, 0.8974, 0.5426], ["Ca", 0.7555, 0.9754, 0.4714], ["O", 0.9405, 0.6631, 0.7404], ["Ca", 0.0811, 0.7794, 0.4723], ["Ca", 0.7291, 0.4324, 0.6466], ["O", 0.6929, 0.1504, 0.8947], ["Ca", 0.7655, 0.2431, 0.948], ["O", 0.9892, 0.8207, 0.8247], ["O", 0.138, 0.7985, 0.7505], ["Ca", 0.7834, 0.3726, 0.4772], ["O", 0.0613, 0.3757, 0.8818], ["Ca", 0.1887, 0.5465, 0.6422], ["O", 0.9799, 0.2844, 0.9583], ["O", 0.0673, 0.7252, 0.9591], ["O", 0.6067, 0.9129, 0.8941], ["Ca", 0.5456, 0.9463, 0.6712], ["Al", 0.9078, 0.8537, 0.5574], ["Ca", 0.3249, 0.245, 0.8146], ["Al", 0.7157, 0.0161, 0.771], ["O", 0.7619, 0.9497, 0.6646], ["O", 0.8906, 0.6321, 0.8874], ["O", 0.2806, 0.6334, 0.5908], ["Ca", 0.7655, 0.1476, 0.6997], ["O", 0.101, 0.5961, 0.4998], ["Al", 0.1807, 0.3582, 0.58], ["O", 0.3664, 0.2835, 0.7505], ["O", 0.8682, 0.9315, 0.8958], ["Ca", 0.414, 0.4697, 0.577], ["O", 0.8565, 0.0064, 0.7486], ["Ca", 0.4149, 0.0694, 0.5591], ["Ca", 0.5358, 0.627, 0.6726], ["O", 0.8551, 0.5225, 0.5175], ["Ca", 0.9858, 0.5114, 0.9303], ["O", 0.6645, 0.1698, 0.7678], ["Ca", 0.9221, 0.3243, 0.5614], ["Ca", 0.2749, 0.7782, 0.9419], ["O", 0.3904, 0.9717, 0.4349], ["Ca", 0.7551, 0.0528, 0.6058], ["Ca", 0.9944, 0.2603, 0.8302], ["O", 0.0418, 0.8425, 0.5315], ["O", 0.7749, 0.8948, 0.5333], ["O", 0.5667, 0.9951, 0.506], ["O", 0.4105, 0.9931, 0.803], ["Al", 0.0786, 0.6934, 0.7149], ["O", 0.2903, 0.9723, 0.9589], ["Ca", 0.4071, 0.7905, 0.5886], ["Al", 0.9867, 0.4937, 0.4918], ["Ca", 0.2551, 0.8792, 0.659], ["O", 0.3545, 0.9613, 0.7079], ["O", 0.3943, 0.1198, 0.8862], ["Ca", 0.1262, 0.0118, 0.5644], ["Ca", 0.7864, 0.8213, 0.7183], ["O", 0.4758, 0.5765, 0.4544], ["Ca", 0.7617, 0.5045, 0.8623], ["O", 0.144, 0.1488, 0.9857], ["O", 0.5375, 0.2783, 0.8273], ["Ca", 0.5615, 0.072, 0.8449], ["O", 0.6171, 0.9149, 0.7441], ["Ca", 0.4833, 0.0171, 0.9375], ["O", 0.3868, 0.6683, 0.8971], ["Ca", 0.0834, 0.6415, 0.5629], ["Ca", 0.5096, 0.5253, 0.8251], ["Ca", 0.5507, 0.8239, 0.8056], ["O", 0.3567, 0.3918, 0.4304], ["O", 0.3746, 0.7144, 0.8138], ["O", 0.4367, 0.7809, 0.6521], ["O", 0.2206, 0.8303, 0.8806], ["Ca", 0.794, 0.5181, 0.7359], ["O", 0.1329, 0.1118, 0.8186], ["Ca", 0.0618, 0.6661, 0.7973], ["Al", 0.2555, 0.0345, 0.4574], ["O", 0.5809, 0.3671, 0.4601], ["Al", 0.7358, 1.0, 0.9075], ["O", 0.527, 0.431, 0.6658], ["O", 0.308, 0.379, 0.8733], ["O", 0.6236, 0.6303, 0.9808], ["O", 0.2668, 0.4018, 0.5361], ["Al", 0.1751, 0.4449, 0.8529], ["O", 0.7175, 0.0308, 0.9597], ["O", 0.4769, 0.8026, 0.9622], ["O", 0.5972, 0.0906, 0.4223], ["O", 0.378, 0.3698, 0.9834], ["O", 0.1736, 0.6017, 0.8524], ["O", 0.9421, 0.489, 0.4413], ["Ca", 0.527, 0.2813, 0.8913], ["O", 0.7202, 0.2725, 0.5302], ["O", 0.7267, 0.6439, 0.6867], ["O", 0.2353, 0.1869, 0.4426], ["Ca", 0.5811, 0.1904, 0.4893], ["O", 0.8984, 0.883, 0.4254], ["O", 0.6468, 0.6725, 0.8382], ["O", 0.9359, 0.9609, 0.5942], ["Al", 0.6493, 0.3141, 0.5733], ["Ca", 0.5599, 0.3375, 0.7221], ["O", 0.5031, 0.25, 0.5772], ["O", 0.5494, 0.2269, 0.9608], ["O", 0.5586, 0.1526, 0.6861], ["Ca", 0.3931, 0.4909, 0.9206], ["Ca", 0.0169, 0.7976, 0.8913], ["O", 0.1988, 0.4836, 0.9528], ["Ca", 0.4556, 0.094, 0.7425], ["Ca", 0.1833, 0.2754, 0.9222], ["O", 0.8841, 0.8631, 0.9858], ["Ca", 0.4455, 0.2624, 0.6417], ["Ca", 0.1724, 0.2478, 0.504], ["O", 1.0, 0.3403, 0.5004], ["O", 0.6321, 0.4428, 0.7752], ["Ca", 0.4916, 0.78, 0.4699], ["Al", 0.2923, 0.7065, 0.8577], ["O", 0.6882, 0.7906, 0.4494], ["Ca", 0.8027, 0.8094, 0.8475], ["O", 0.7737, 0.1841, 0.4535]]}, "structure_after_r2scan": {"lattice_angstrom": [[11.106, 0.0, 0.0], [0.0, 11.106, 0.0], [0.0, 0.0, 34.459]], "sites_fractional": [["Si", 0.0125, 0.9569, 0.4039], ["Ge", 0.2735, 0.2689, 0.4004], ["Si", 0.0184, 0.5197, 0.4016], ["Ge", 0.2565, 0.7113, 0.4004], ["Si", 0.4905, 0.009, 0.3996], ["Ge", 0.7263, 0.1923, 0.4053], ["Si", 0.503, 0.4339, 0.432], ["Ge", 0.7628, 0.7785, 0.4016], ["Si", 0.1215, 0.376, 0.3633], ["Ge", 0.3814, 0.133, 0.3576], ["Si", 0.1348, 0.8545, 0.3608], ["Ge", 0.4088, 0.5951, 0.3635], ["Si", 0.6149, 0.3694, 0.3726], ["Ge", 0.8923, 0.108, 0.3662], ["Si", 0.613, 0.8751, 0.3609], ["Ge", 0.8768, 0.6264, 0.3633], ["Si", 0.0018, 0.2465, 0.3239], ["Ge", 0.2456, 0.999, 0.3221], ["Si", 0.0009, 0.7465, 0.321], ["Ge", 0.2498, 0.5031, 0.3228], ["Si", 0.5103, 0.258, 0.322], ["Ge", 0.7481, 0.9994, 0.3227], ["Si", 0.4972, 0.7442, 0.3217], ["Ge", 0.7396, 0.4951, 0.3263], ["Si", 0.1223, 0.125, 0.282], ["Ge", 0.3778, 0.375, 0.282], ["Si", 0.1223, 0.625, 0.282], ["Ge", 0.3778, 0.875, 0.282], ["Si", 0.6223, 0.125, 0.282], ["Ge", 0.8778, 0.375, 0.282], ["Si", 0.6223, 0.625, 0.282], ["Ge", 0.8778, 0.875, 0.282], ["Si", 0.0027, 0.0, 0.2417], ["Ge", 0.2472, 0.25, 0.2417], ["Si", 0.0027, 0.5, 0.2417], ["Ge", 0.2472, 0.75, 0.2417], ["Si", 0.5027, 0.0, 0.2417], ["Ge", 0.7472, 0.25, 0.2417], ["Si", 0.5027, 0.5, 0.2417], ["Ge", 0.7472, 0.75, 0.2417], ["Si", 0.1223, 0.375, 0.2014], ["Ge", 0.3778, 0.125, 0.2014], ["Si", 0.1223, 0.875, 0.2014], ["Ge", 0.3778, 0.625, 0.2014], ["Si", 0.6223, 0.375, 0.2014], ["Ge", 0.8778, 0.125, 0.2014], ["Si", 0.6223, 0.875, 0.2014], ["Ge", 0.8778, 0.625, 0.2014], ["Si", 0.0027, 0.25, 0.1611], ["Ge", 0.2472, 0.0, 0.1611], ["Si", 0.0027, 0.75, 0.1611], ["Ge", 0.2472, 0.5, 0.1611], ["Si", 0.5027, 0.25, 0.1611], ["Ge", 0.7472, 0.0, 0.1611], ["Si", 0.5027, 0.75, 0.1611], ["Ge", 0.7472, 0.5, 0.1611], ["Si", 0.1223, 0.125, 0.1209], ["Ge", 0.3778, 0.375, 0.1209], ["Si", 0.1223, 0.625, 0.1209], ["Ge", 0.3778, 0.875, 0.1209], ["Si", 0.6223, 0.125, 0.1209], ["Ge", 0.8778, 0.375, 0.1209], ["Si", 0.6223, 0.625, 0.1209], ["Ge", 0.8778, 0.875, 0.1209], ["Si", 0.0021, 0.0013, 0.0813], ["Ge", 0.2508, 0.2462, 0.0817], ["Si", 0.0, 0.502, 0.0799], ["Ge", 0.2471, 0.7505, 0.0787], ["Si", 0.5048, 0.9992, 0.0799], ["Ge", 0.7462, 0.251, 0.0789], ["Si", 0.4981, 0.5043, 0.0801], ["Ge", 0.7537, 0.7434, 0.0805], ["Si", 0.1168, 0.3661, 0.0436], ["Ge", 0.3856, 0.1301, 0.0396], ["Si", 0.1187, 0.8793, 0.0398], ["Ge", 0.3763, 0.626, 0.0361], ["Si", 0.6179, 0.3823, 0.0396], ["Ge", 0.8809, 0.1227, 0.0392], ["Si", 0.6247, 0.8658, 0.0417], ["Ge", 0.8853, 0.6269, 0.0357], ["Si", 0.023, 0.2319, 0.0001], ["Ge", 0.2339, 0.0237, 0.0019], ["Si", 0.9916, 0.7747, 0.9958], ["Ge", 0.2502, 0.4703, 0.0013], ["Si", 0.4817, 0.2787, 0.9991], ["Ge", 0.7727, 0.9676, 0.0029], ["Si", 0.5263, 0.7339, 0.9983], ["Ge", 0.7304, 0.5184, 0.997], ["Al", 0.6574, 0.303, 0.7989], ["O", 0.2911, 0.9438, 0.5978], ["O", 0.0651, 0.447, 0.5901], ["O", 0.5629, 0.4797, 0.8902], ["O", 0.1259, 0.6128, 0.4153], ["Ca", 0.2599, 0.0042, 0.8536], ["O", 0.0758, 0.7344, 0.6677], ["O", 0.2624, 0.0407, 0.5063], ["O", 0.691, 0.9522, 0.815], ["O", 0.7499, 0.2496, 0.6118], ["Ca", 0.2021, 0.4057, 0.7442], ["Ca", 0.2844, 0.5254, 0.4781], ["Ca", 0.3002, 0.8414, 0.7624], ["O", 0.1148, 0.2073, 0.5658], ["O", 0.2215, 0.5719, 0.7078], ["O", 0.285, 0.7405, 0.4512], ["O", 0.2867, 0.3598, 0.6158], ["O", 0.7824, 0.4527, 0.9541], ["Ca", 0.908, 0.8087, 0.6388], ["O", 0.6339, 0.4576, 0.5809], ["Ca", 0.0105, 0.9567, 0.7839], ["O", 0.8848, 0.7095, 0.5831], ["O", 0.1505, 0.3877, 0.8069], ["O", 0.7977, 0.3419, 0.8196], ["Ca", 0.7255, 0.6166, 0.5501], ["O", 0.5731, 0.9452, 0.5847], ["O", 0.752, 0.3415, 0.7026], ["Ca", 0.5777, 0.7056, 0.9053], ["O", 0.1077, 0.9713, 0.4408], ["O", 0.5526, 0.7395, 0.5352], ["Al", 0.6183, 0.8832, 0.5403], ["Ca", 0.7585, 0.9623, 0.4701], ["O", 0.9801, 0.5837, 0.7395], ["Ca", 0.0869, 0.7708, 0.4716], ["Ca", 0.7083, 0.4312, 0.6477], ["O", 0.6898, 0.1521, 0.895], ["Ca", 0.7595, 0.2438, 0.9495], ["O", 0.9655, 0.8106, 0.8226], ["O", 0.1161, 0.7872, 0.7509], ["Ca", 0.7864, 0.3603, 0.4788], ["O", 0.0487, 0.3757, 0.8823], ["Ca", 0.203, 0.5344, 0.6401], ["O", 0.9722, 0.2874, 0.9602], ["O", 0.0618, 0.7265, 0.9577], ["O", 0.6107, 0.9104, 0.8946], ["Ca", 0.5339, 0.9349, 0.6728], ["Al", 0.9086, 0.8438, 0.5567], ["Ca", 0.3174, 0.2433, 0.8152], ["Al", 0.7042, 0.017, 0.7699], ["O", 0.7544, 0.9405, 0.6625], ["O", 0.8796, 0.6347, 0.8879], ["O", 0.2839, 0.6211, 0.5875], ["Ca", 0.7487, 0.1434, 0.6968], ["O", 0.1043, 0.5866, 0.4986], ["Al", 0.1838, 0.3472, 0.5771], ["O", 0.3535, 0.278, 0.751], ["O", 0.8684, 0.9389, 0.8946], ["Ca", 0.4184, 0.4576, 0.5746], ["O", 0.8441, 0.0041, 0.7469], ["Ca", 0.4133, 0.0547, 0.5582], ["Ca", 0.5027, 0.6155, 0.6868], ["O", 0.8524, 0.5232, 0.5141], ["Ca", 0.9769, 0.5167, 0.9309], ["O", 0.6503, 0.1689, 0.7674], ["Ca", 0.9263, 0.31, 0.5634], ["Ca", 0.2674, 0.7818, 0.9405], ["O", 0.3914, 0.9667, 0.4322], ["Ca", 0.7496, 0.0398, 0.6041], ["Ca", 0.986, 0.2622, 0.8292], ["O", 0.0427, 0.8319, 0.5307], ["O", 0.7761, 0.8826, 0.532], ["O", 0.5684, 0.9788, 0.503], ["O", 0.3994, 0.9866, 0.8035], ["Al", 0.0932, 0.6701, 0.715], ["O", 0.284, 0.9754, 0.9567], ["Ca", 0.4143, 0.7756, 0.5891], ["Al", 0.9865, 0.4876, 0.4911], ["Ca", 0.2545, 0.8572, 0.6593], ["O", 0.3456, 0.9413, 0.7092], ["O", 0.3964, 0.1127, 0.8863], ["Ca", 0.128, 0.9998, 0.5637], ["Ca", 0.7654, 0.8244, 0.7165], ["O", 0.4805, 0.562, 0.4531], ["Ca", 0.7533, 0.5034, 0.8636], ["O", 0.1371, 0.1483, 0.9849], ["O", 0.5292, 0.2744, 0.8284], ["Ca", 0.5563, 0.068, 0.8456], ["O", 0.6054, 0.9193, 0.7418], ["Ca", 0.4825, 0.0159, 0.9384], ["O", 0.3794, 0.6685, 0.8961], ["Ca", 0.0855, 0.6323, 0.5622], ["Ca", 0.4998, 0.5246, 0.8263], ["Ca", 0.5402, 0.8198, 0.8038], ["O", 0.3598, 0.3826, 0.4277], ["O", 0.3651, 0.7049, 0.8124], ["O", 0.4372, 0.7642, 0.6525], ["O", 0.2115, 0.8293, 0.8779], ["Ca", 0.7882, 0.5001, 0.7393], ["O", 0.12, 0.1075, 0.8191], ["Ca", 0.045, 0.6519, 0.7991], ["Al", 0.2574, 0.0266, 0.4556], ["O", 0.5818, 0.3501, 0.4605], ["Al", 0.7357, 0.0032, 0.9083], ["O", 0.5118, 0.4275, 0.6653], ["O", 0.2984, 0.3753, 0.8755], ["O", 0.6203, 0.6331, 0.9795], ["O", 0.2695, 0.3879, 0.5331], ["Al", 0.1671, 0.4417, 0.8549], ["O", 0.7146, 0.0323, 0.96], ["O", 0.4697, 0.8018, 0.9615], ["O", 0.6004, 0.0852, 0.4203], ["O", 0.3736, 0.3691, 0.9828], ["O", 0.1645, 0.5985, 0.8535], ["O", 0.9482, 0.4764, 0.4401], ["Ca", 0.5195, 0.2793, 0.8924], ["O", 0.7278, 0.2556, 0.5317], ["O", 0.7007, 0.6388, 0.6981], ["O", 0.2356, 0.1792, 0.4412], ["Ca", 0.5861, 0.1767, 0.4907], ["O", 0.8988, 0.8764, 0.4226], ["O", 0.6365, 0.671, 0.8383], ["O", 0.9362, 0.9542, 0.5927], ["Al", 0.6515, 0.299, 0.5738], ["Ca", 0.5443, 0.3289, 0.7224], ["O", 0.5045, 0.2358, 0.5751], ["O", 0.5444, 0.226, 0.9606], ["O", 0.5419, 0.1425, 0.6854], ["Ca", 0.3847, 0.4918, 0.9214], ["Ca", 0.0084, 0.7972, 0.8899], ["O", 0.1909, 0.4817, 0.9533], ["Ca", 0.4399, 0.0842, 0.7428], ["Ca", 0.1669, 0.2801, 0.9251], ["O", 0.8801, 0.8622, 0.9838], ["Ca", 0.4417, 0.2539, 0.6402], ["Ca", 0.1671, 0.2356, 0.5023], ["O", 0.9962, 0.3347, 0.5019], ["O", 0.612, 0.4385, 0.7745], ["Ca", 0.496, 0.7641, 0.4686], ["Al", 0.2838, 0.7034, 0.8569], ["O", 0.6897, 0.7812, 0.4466], ["Ca", 0.7866, 0.8109, 0.8499], ["O", 0.7775, 0.1716, 0.4539]]}, "definitions": "The barrier for holes is the channel's valence edge less the insulator's, and that for electrons is the insulator's conduction edge less the channel's. By our own rule, the glass's valence edge passes over one filled level for every 20 anions, which in oxides usually puts it 0.2 to 0.7 eV under the highest, and with nitrogen can put it further. Its conduction edge passes over up to as many empty levels that are spread over fewer than ten atoms.", "run_times": ["r²SCAN and HSE06 on the channel's crystal in our DFT code (8 atoms): 40 s on 16 vCPUs (AMD EPYC).", "melt, quench and vibrations of the glass with PET-MAD, 6 runs (105 atoms): 868 to 1,106 s each on 4 vCPUs (Intel Xeon).", "r²SCAN relaxation of the glass in our DFT code, 6 runs (105 atoms): 165 to 1,285 s each on 16 vCPUs (AMD EPYC, Intel Xeon).", "levels of the glass in our DFT code, once with HSE06 and twice with dielectric-dependent PBE0, 6 runs (105 atoms): 222 to 807 s each on 16 vCPUs (AMD EPYC, Intel Xeon).", "melt and quench of the insulator on the channel with PET-MAD, 10 runs (230 atoms): 510 to 1,354 s each on 16 vCPUs (AMD EPYC, Intel Xeon).", "r²SCAN relaxation of the stack in our DFT code, 10 runs (230 atoms): 364 to 640 s each on 16 vCPUs (Intel Xeon)."]}